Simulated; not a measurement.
{"formula": "BiVO4", "space_group": "I4_1/amd", "property": "point defect", "of": {"defect": "Pm on Bi's site"}, "method": {"name": "HSE06 supercell at one k-point, with the atoms held where r²SCAN left them after a search in PBEsol, and corrected for its size, with the 4f electrons of Pm held in the core, as many as Pm³⁺ has", "program": "VASP 6.6.1, with our DFT code for the band gap and the permittivities, and pydefect 0.10.1 for the correction", "known_error": "This sort of defect wasn't checked systematically, but donors' levels deeper than 0.1 eV were 0.3 eV from measured ones on average, and anion vacancies' 0.5 eV; any level at which the 4f shell of Pm gains or loses an electron is missing, and so is any charge that needs one."}, "notes": ["Charges from +2 to −2 were calculated, in a supercell of 48 atoms whose images lie 9.7 Å apart. There, at one mean-value k-point, away from Γ, VASP relaxed 16 defect structures with PBEsol, and then, with r²SCAN, the best at each charge that the defect held. A relaxation stops, often at its first step in the second functional, once it is predicted to gain under 4 meV more in the first or 8 meV in the second, and that gain is counted. One that runs out of steps may have up to 50 meV left. The size correction (after Kumagai and Oba) uses a static permittivity of 49 to 52 by axis.", "The 4f electrons of Pm are held in the core, so any band edge, level or trapping that they would bring is left out.", "An electron that might trap itself beside it wasn't sought. Only the nearest neighbours are listed, so longer bonds may be left out.", "In such a compound of Bi and V, HSE06's gap may be too wide as well as too narrow, and the levels' depths err with it.", "The remaining notes are on the crystal's structure and ground state.", "With spin–orbit coupling a gap in r²SCAN is usually too narrow, so it needn't be nearer the real one than the gap without."], "caution": "Some of these results are doubtful; see the notes after them.", "structure": {"origin_choice": 2, "cell": {"a": 7.303, "c": 6.441}, "sites": [["Bi", "4a", 0, 0.75, 0.125], ["V", "4b", 0, 0.25, 0.375], ["O", "16h", 0, 0.0689, 0.2059]], "relaxed_in": "r²SCAN", "starting_structure": "a measured one from the Crystallography Open Database"}, "values": {"host_band_gap_eV": 3.74, "stable_charges": [0], "transition_levels": []}, "ground_state": {"method": "r²SCAN", "program": "our DFT code", "energy_above_hull_meV_per_atom": 0, "magnetic_order": "none"}, "notes_on_the_results": {"notes": ["VASP then ran HSE06 on one of the defect's structures and on the perfect cell, with the atoms held. Those are the states that were stable in r²SCAN or might become so, and the hybrid hasn't tested any other charge. The valence-band top is the perfect cell's highest level, moved by r²SCAN's step from its k-point to the true top, and the gap of 3.7 eV is HSE06's by our DFT code. These values leave out spin–orbit coupling, which narrows the ground state's gap by 0.20 eV.", "The defect is neutral at every Fermi level, with no level found in the gap. No positive state was found to be stable in the gap. No negative state was found to be stable in the gap.", "Counting from the valence-band top, the study from r²SCAN's energies, in the same gap, has no level in the gap.", "At a charge of 0, it has 8 O at 2.37 to 2.49 Å, where Bi had 8 O at 2.39 to 2.51 Å.", "Another form of this crystal is 1 meV per atom lower, so this one may be unstable to a distortion that this supercell can't hold.", "The remaining notes are on the crystal's structure and ground state.", "Without spin–orbit coupling, a wide gap in r²SCAN of an oxide of Bi is typically within about 10% of the measured edge of absorption."]}, "run_times": {"this_property": ["Our DFT code, r²SCAN single point (12 atoms, 4×4×4 k-mesh): 8 s on 4 vCPUs (AMD EPYC).", "Our DFT code, HSE06 single point with band energies (12 atoms, 4×4×4 k-mesh, bands at 3 k-points): 38 s on 16 vCPUs (AMD EPYC).", "Our DFT code, r²SCAN single point with band energies (12 atoms, 5×5×5 k-mesh, bands at 4 k-points): 7 s on 4 vCPUs (AMD EPYC).", "Our DFT code, r²SCAN DFPT Γ-point phonons, permittivity and Born charges with their ground state (12 atoms, 5×5×5 k-mesh, further k-points of its own for the field's response): 34 s on 16 vCPUs (AMD EPYC).", "pydefect, finite-size charge corrections, 18 runs: 2 to 3 s each on 4 vCPUs, summing to 40 s.", "Its runs, timed or not, include those on the perfect crystal, and the semilocal search for the defect's structures."]}}